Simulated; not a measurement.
{"material": "amorphous SiO₂/largely crystalline HfO₂ with an oxide layer of 50% Ba and 50% Mg", "family": "dipole layers between amorphous silica and largely crystalline hafnia", "design": {"dopant": "Ba", "codopant": "Mg", "share": 50}, "added_cations_1e14_per_cm2": {"Ba": 3.63, "Mg": 3.63}, "method": "Learned potentials made this structure. NEP89 quenched the two films, and PET-MAD relaxed them, and then, with every mass set to 25 u, melted the middle of the stack at 5000 K, held it at 3200 K for 4.5 ps, cooled it to 1400 K in 9 ps and then to 100 K, and relaxed it. r²SCAN at 500 eV (PAW, Γ point, dipole correction) then relaxed it for up to 12 steps, towards 0.12 eV/Å. Atoms tagged 0 stayed where the potentials put them, and those tagged 2 moved as one body. The undoped stacks' and crystalline oxides' values were calculated beforehand in the DFT code, with the same PAW files. A threshold shift is the vacuum step of a blank, which is the same stack with a layer of HfO₂, less this stack's.", "check_against_measurements": "This method missed its check: for six elements, differences between mean shifts were 0.32 V off, where 0.25 was allowed and predicting no change gives 0.44. That supports a large change's direction, and not its size. The other quantities are unchecked. No measured shift was compared for Ba.", "limits": "There is no silicon channel, gate metal or fixed charge, and the layer was put at the interface by hand. The potentials have no explicit long-range electrostatics. PET-MAD's energies favour large dipoles more than r²SCAN's do, so it probably exaggerates differences between layers. The slab's free faces can set its gap. The melt's height is fixed by an assumed volume for each oxide, which the added thickness mostly repeats.", "note": "This is one small glass. Its step scatters from glass to glass by 0.6 to 1.2 V, depending on the layer, so only the mean of many is a prediction. A state's shares are as the DFT code divides it among the atoms, and another division would give other shares.", "zero_of_the_shifts": "The blank only adds HfO₂ to HfO₂, which should shift nothing, yet its vacuum step lies 0.26 ± 0.05 V from that of the stack with no layer, for an unknown cause. So the zero of these shifts is unsure by about that much, and those from the blank were mostly more negative than the measured ones.", "threshold_shift_of_all_cells_V": {"mean": -0.983, "standard_error": 0.074, "cells": 128, "mean_from_the_stack_with_no_layer": -0.718}, "r2SCAN": {"vacuum_step_hafnia_less_silica_eV": -1.554, "slab_gap_eV": 4.077, "highest_filled_state_shares": {"Si": 0.04, "O": 0.95, "Hf": 0.0, "Mg": 0.0, "Ba": 0.01}, "lowest_empty_state_shares": {"Si": 0.0, "O": 0.39, "Hf": 0.6, "Mg": 0.0, "Ba": 0.0}, "threshold_shift_V": -0.23, "largest_force_left_eV_per_angstrom": 0.095, "dopants": {"Ba": {"effective_coordination_number": 5.67, "oxygen_bond_angstrom": 2.697, "share_of_its_oxygens_on_Si": 0.75, "share_of_its_oxygens_on_Hf": 0.25}, "Mg": {"effective_coordination_number": 4.03, "oxygen_bond_angstrom": 2.006, "share_of_its_oxygens_on_Si": 0.71, "share_of_its_oxygens_on_Hf": 0.29}}, "Si_O_Si_bridges": 41, "oxygens_on_one_Si": 14, "O_O_bonds": 0}, "structure_from_the_learned_potentials": {"cell_angstrom": [10.5, 10.5, 29.0], "elements": "Si Si Si O O Si O Si O O O O O Si O Si O Si O O O Si O O Si O O O O O Si Si Si O Si Si O Si O O O O Si O Si O O O O O Si Si O O O Si Si O O O Si O O Si O O O O O O O O O O Hf O Hf Hf Hf O O Hf O O O O O O Hf Hf O Hf Hf O O Hf Hf O O Hf Hf Hf O O O Hf O Hf O Hf Hf O O O O O Hf O O Hf O O O O O O O O O O Hf O O O O O Hf O O Hf O O O Hf Mg O O Ba O Ba Ba O Mg O O Mg O Mg Ba O", "tags": "0111111110000101010111011111001000110011111001111100000000010000100101112111222211211221122121221212212121112212111211221111212112112221212222211111111111111111", "positions_angstrom": [[6.223, 4.49, 6.582], [5.737, 4.359, 9.542], [8.207, 2.783, 10.525], [3.617, 3.466, 13.158], [6.752, 3.96, 14.268], [2.554, 5.248, 10.072], [1.273, 4.6, 9.332], [6.471, 4.84, 15.598], [5.442, 6.019, 15.288], [4.187, 0.811, 5.931], [7.568, 8.087, 6.033], [6.368, 3.982, 8.11], [7.666, 4.291, 5.834], [3.968, 8.421, 11.722], [9.73, 7.758, 7.514], [5.682, 2.17, 16.326], [4.166, 2.169, 8.125], [10.272, 1.981, 12.74], [9.373, 4.705, 7.768], [8.688, 2.404, 12.078], [2.955, 0.995, 13.358], [4.162, 1.983, 13.583], [4.89, 8.663, 6.386], [2.358, 5.064, 11.67], [6.073, 0.114, 12.31], [6.328, 5.767, 10.008], [7.346, 7.773, 11.156], [6.932, 0.015, 10.915], [3.679, 10.112, 8.225], [10.27, 10.38, 7.242], [7.453, 0.17, 9.356], [9.988, 9.17, 8.255], [6.169, 7.696, 6.842], [6.127, 0.39, 8.407], [6.323, 7.399, 10.019], [2.118, 4.282, 13.082], [9.416, 6.224, 5.484], [9.2, 7.764, 5.979], [9.447, 3.707, 10.07], [4.089, 4.574, 9.755], [3.706, 7.397, 12.894], [0.272, 7.675, 11.005], [1.502, 8.09, 10.132], [8.571, 9.499, 8.932], [10.389, 3.931, 8.781], [4.819, 7.8, 10.502], [8.284, 1.56, 9.466], [6.65, 3.366, 10.563], [2.46, 6.824, 9.666], [7.106, 10.282, 13.504], [9.216, 4.729, 6.138], [3.746, 9.859, 6.605], [6.428, 7.874, 8.465], [5.076, 3.48, 5.976], [2.205, 9.547, 6.064], [0.645, 10.102, 5.908], [0.906, 2.618, 6.239], [0.977, 9.071, 8.876], [0.717, 1.18, 5.436], [5.594, 1.649, 12.819], [3.995, 2.358, 6.505], [5.842, 6.102, 6.544], [2.51, 2.918, 6.113], [4.596, 0.791, 8.888], [4.159, 0.947, 10.412], [0.59, 2.769, 7.859], [10.373, 3.712, 5.562], [2.574, 9.052, 11.042], [10.183, 8.895, 5.213], [4.794, 9.663, 12.362], [4.448, 2.027, 15.24], [2.003, 5.08, 14.432], [9.755, 4.642, 21.965], [6.323, 9.158, 18.363], [8.262, 4.973, 18.28], [2.78, 6.079, 18.071], [1.006, 0.507, 22.258], [6.255, 8.416, 23.354], [2.751, 3.169, 23.357], [6.255, 9.89, 21.965], [2.704, 3.579, 18.018], [9.74, 2.18, 19.56], [6.254, 1.917, 21.772], [0.953, 0.817, 19.973], [4.78, 9.615, 16.187], [4.503, 1.873, 23.73], [1.005, 1.878, 23.73], [4.505, 0.768, 20.101], [6.189, 1.987, 19.704], [9.754, 3.171, 23.357], [2.756, 9.892, 21.971], [9.88, 7.459, 19.702], [6.252, 3.168, 23.356], [0.851, 10.448, 16.29], [1.005, 7.126, 23.73], [9.758, 8.42, 23.359], [4.413, 9.936, 18.074], [2.755, 1.92, 21.771], [8.145, 9.738, 16.351], [4.504, 0.506, 22.256], [4.502, 5.754, 22.25], [8.222, 9.862, 18.336], [6.258, 7.166, 21.768], [4.407, 5.99, 20.128], [8.0, 1.873, 23.728], [1.071, 10.026, 18.222], [2.685, 8.765, 17.927], [2.773, 2.139, 19.616], [8.006, 7.123, 23.723], [1.004, 5.759, 22.254], [6.29, 7.508, 19.67], [1.001, 4.32, 23.783], [7.741, 3.252, 19.289], [1.04, 3.304, 19.962], [9.938, 3.627, 18.061], [4.503, 4.314, 23.778], [1.07, 4.772, 18.581], [1.082, 6.014, 20.156], [9.761, 1.922, 21.773], [2.755, 8.418, 23.357], [9.626, 0.937, 18.007], [5.561, 1.389, 17.767], [9.904, 8.809, 18.16], [7.932, 0.786, 20.021], [8.003, 4.315, 23.779], [8.11, 5.988, 20.093], [9.757, 9.892, 21.97], [8.107, 8.474, 19.904], [4.642, 3.335, 19.664], [6.254, 4.64, 21.965], [2.759, 7.476, 19.641], [6.219, 5.972, 18.302], [4.506, 7.121, 23.723], [2.753, 7.169, 21.77], [9.765, 7.172, 21.771], [2.775, 0.863, 18.076], [8.003, 5.754, 22.252], [4.47, 8.507, 19.735], [2.751, 4.642, 21.968], [8.004, 0.504, 22.257], [4.507, 9.563, 23.782], [8.003, 9.564, 23.782], [1.007, 9.568, 23.787], [4.45, 4.9, 18.425], [6.524, 10.031, 15.399], [9.665, 1.606, 14.225], [9.97, 6.115, 18.17], [3.184, 7.441, 15.384], [6.989, 1.577, 15.644], [5.437, 5.52, 12.661], [9.177, 8.998, 12.214], [0.846, 3.221, 12.903], [9.523, 0.498, 15.897], [0.431, 0.822, 11.862], [5.638, 3.784, 16.752], [2.476, 0.544, 11.501], [1.101, 8.572, 19.941], [7.586, 2.199, 13.881], [1.819, 2.181, 15.755], [7.861, 5.111, 16.357]]}, "structure_after_r2SCAN": {"cell_angstrom": [10.5, 10.5, 29.0], "elements": "Si Si Si O O Si O Si O O O O O Si O Si O Si O O O Si O O Si O O O O O Si Si Si O Si Si O Si O O O O Si O Si O O O O O Si Si O O O Si Si O O O Si O O Si O O O O O O O O O O Hf O Hf Hf Hf O O Hf O O O O O O Hf Hf O Hf Hf O O Hf Hf O O Hf Hf Hf O O O Hf O Hf O Hf Hf O O O O O Hf O O Hf O O O O O O O O O O Hf O O O O O Hf O O Hf O O O Hf Mg O O Ba O Ba Ba O Mg O O Mg O Mg Ba O", "tags": "0111111110000101010111011111001000110011111001111100000000010000100101112111222211211221122121221212212121112212111211221111212112112221212222211111111111111111", "positions_angstrom": [[6.223, 4.49, 6.582], [5.768, 4.345, 9.545], [8.218, 2.757, 10.475], [3.667, 3.345, 13.016], [6.771, 3.821, 14.106], [2.58, 5.227, 10.031], [1.28, 4.587, 9.324], [6.535, 4.675, 15.454], [5.41, 5.794, 15.256], [4.187, 0.811, 5.931], [7.568, 8.087, 6.033], [6.368, 3.982, 8.11], [7.666, 4.291, 5.834], [3.975, 8.349, 11.682], [9.73, 7.758, 7.514], [5.777, 1.982, 16.155], [4.166, 2.169, 8.125], [10.312, 1.868, 12.606], [9.373, 4.705, 7.768], [8.732, 2.306, 11.994], [2.997, 0.891, 13.245], [4.222, 1.868, 13.451], [4.89, 8.663, 6.386], [2.399, 5.022, 11.63], [6.132, -0.001, 12.236], [6.409, 5.734, 9.999], [7.372, 7.794, 11.119], [6.978, 0.003, 10.855], [3.679, 10.112, 8.225], [10.27, 10.38, 7.242], [7.471, 0.177, 9.314], [9.988, 9.17, 8.255], [6.169, 7.696, 6.842], [6.127, 0.39, 8.407], [6.354, 7.363, 10.005], [2.162, 4.147, 12.983], [9.416, 6.224, 5.484], [9.2, 7.764, 5.979], [9.448, 3.712, 10.068], [4.127, 4.566, 9.743], [3.67, 7.335, 12.849], [0.33, 7.554, 10.945], [1.532, 8.038, 10.073], [8.571, 9.499, 8.932], [10.389, 3.931, 8.781], [4.833, 7.671, 10.499], [8.294, 1.574, 9.378], [6.666, 3.331, 10.554], [2.502, 6.791, 9.584], [7.186, 10.136, 13.39], [9.216, 4.729, 6.138], [3.746, 9.859, 6.605], [6.428, 7.874, 8.465], [5.076, 3.48, 5.976], [2.205, 9.547, 6.064], [0.645, 10.102, 5.908], [0.906, 2.618, 6.239], [0.977, 9.071, 8.876], [0.717, 1.18, 5.436], [5.666, 1.528, 12.738], [3.995, 2.358, 6.505], [5.842, 6.102, 6.544], [2.51, 2.918, 6.113], [4.596, 0.791, 8.888], [4.174, 0.939, 10.407], [0.59, 2.769, 7.859], [10.373, 3.712, 5.562], [2.604, 8.992, 10.983], [10.183, 8.895, 5.213], [4.846, 9.567, 12.29], [4.519, 1.906, 15.104], [2.032, 4.875, 14.372], [9.877, 4.422, 21.722], [6.428, 8.927, 18.131], [8.388, 4.756, 18.036], [2.898, 5.875, 17.829], [1.128, 0.287, 22.015], [6.377, 8.196, 23.112], [2.873, 2.949, 23.114], [6.377, 9.67, 21.723], [2.84, 3.366, 17.792], [9.856, 1.964, 19.322], [6.376, 1.697, 21.53], [1.061, 0.602, 19.751], [4.85, 9.43, 15.995], [4.625, 1.652, 23.487], [1.127, 1.658, 23.487], [4.625, 0.562, 19.868], [6.312, 1.799, 19.48], [9.876, 2.951, 23.115], [2.878, 9.672, 21.729], [9.992, 7.226, 19.46], [6.374, 2.948, 23.114], [0.942, 10.165, 16.057], [1.127, 6.906, 23.488], [9.88, 8.2, 23.116], [4.518, 9.731, 17.879], [2.877, 1.7, 21.529], [8.245, 9.525, 16.15], [4.626, 0.286, 22.014], [4.624, 5.534, 22.008], [8.328, 9.634, 18.125], [6.38, 6.946, 21.525], [4.516, 5.778, 19.887], [8.122, 1.653, 23.486], [1.168, 9.806, 18.009], [2.794, 8.561, 17.728], [2.904, 1.937, 19.38], [8.127, 6.903, 23.481], [1.126, 5.539, 22.012], [6.396, 7.296, 19.438], [1.123, 4.1, 23.541], [7.873, 3.033, 19.053], [1.158, 3.091, 19.716], [10.06, 3.398, 17.812], [4.625, 4.094, 23.536], [1.19, 4.55, 18.333], [1.202, 5.79, 19.91], [9.883, 1.702, 21.531], [2.877, 8.198, 23.114], [9.757, 0.71, 17.781], [5.646, 1.174, 17.574], [10.01, 8.581, 17.936], [8.05, 0.569, 19.783], [8.125, 4.095, 23.537], [8.261, 5.754, 19.853], [9.879, 9.672, 21.728], [8.217, 8.244, 19.677], [4.771, 3.134, 19.429], [6.376, 4.419, 21.722], [2.872, 7.258, 19.414], [6.355, 5.756, 18.104], [4.628, 6.901, 23.481], [2.875, 6.949, 21.528], [9.887, 6.952, 21.528], [2.865, 0.653, 17.856], [8.125, 5.534, 22.01], [4.579, 8.3, 19.532], [2.873, 4.422, 21.726], [8.126, 0.284, 22.014], [4.629, 9.342, 23.539], [8.125, 9.344, 23.54], [1.129, 9.348, 23.544], [4.57, 4.702, 18.178], [6.606, 9.821, 15.242], [9.75, 1.463, 14.093], [10.097, 5.891, 17.916], [3.116, 7.288, 15.3], [7.083, 1.395, 15.481], [5.401, 5.46, 12.606], [9.275, 8.885, 12.204], [0.897, 3.096, 12.743], [9.62, 0.277, 15.698], [0.449, 0.709, 11.715], [5.809, 3.575, 16.628], [2.471, 0.489, 11.385], [1.207, 8.354, 19.716], [7.642, 2.074, 13.744], [1.871, 1.957, 15.564], [7.964, 4.986, 16.122]]}, "run_times": ["melt and quench of 2 cells with the learned potential PET-MAD, 64 runs (160 atoms): 2,010 to 4,848 s each on 4 vCPUs (AMD EPYC, Intel Xeon).", "r²SCAN relaxation, 128 runs (160 atoms): 110 to 1,041 s each on 16 vCPUs (AMD EPYC, Intel Xeon).", "HSE06 single point, 4 runs (160 atoms): 398 to 559 s each on 16 vCPUs (AMD EPYC)."]}